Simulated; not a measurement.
{"formula": "CaMgNiF6", "space_group": "P-31c", "property": "Bader charges", "method": {"name": "r²SCAN+U (U = 2.4 eV on Ni), with Bader's analysis of the density", "program": "our DFT code", "known_error": "In our tests on over 100 crystals, our DFT code's and VASP's mean charges of an element differed by 0.01 e in the median, and by about 0.3 e at most, in perchlorates, where our DFT code's match a calculation with all the electrons."}, "notes": ["A Bader charge is not an oxidation state: in a salt it's usually smaller, and in an alloy it also counts how the atoms share the space.", "Our own script averages the atoms' charges, and gives any maximum of the density on a bond between two like atoms of a non-metal or metalloid to those atoms.", "The remaining notes are on the crystal's structure and ground state.", "In our tests on five chlorides and bromides, the gap in r²SCAN with a U was up to 1.5 eV too narrow. We have tested no fluoride, whose gap may be several eV too narrow.", "r²SCAN+U can choose the wrong magnetic order, or give one to a crystal that really has none."], "caution": "The crystal's structure or ground state is in some doubt; see the notes after the results.", "values": {"mean_charges_e": {"Ca": 1.72, "Mg": 1.79, "Ni": 1.48, "F": -0.83}, "mean_basin_volumes_Å3": {"Ca": 12.0, "Mg": 4.4, "Ni": 8.7, "F": 14.7}}, "structure": {"cell": {"a": 5.177, "c": 9.76}, "sites": [["Ca", "2b", 0, 0, 0], ["Mg", "2c", "1/3", "2/3", 0.25], ["Ni", "2d", "2/3", "1/3", 0.25], ["F", "12i", 0.0036, 0.3555, 0.139]], "relaxed_in": "r²SCAN+U (U = 2.4 eV on Ni)", "starting_structure": "a calculated one from the Alexandria database"}, "ground_state": {"method": "r²SCAN+U", "program": "our DFT code", "energy_above_hull_meV_per_atom": 20, "magnetic_order": "ferromagnetic", "kind_of_order_is_decided_in_this_method": false}, "notes_on_the_results": {"notes": ["The remaining notes are on the crystal's structure and ground state.", "The magnetic order is undecided, since the lowest states are too close to rank with confidence."]}, "run_times": {"this_property": ["Our DFT code, r²SCAN+U single point with Bader charges (18 atoms, 196 k-points, spin-polarised): 17 s on 16 vCPUs (AMD EPYC)."]}}